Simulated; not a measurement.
{"kind": "the pinning of a ferroelectric domain wall by a point defect", "material": "GaN", "phase": "wurtzite (P6₃mc), whose non-polar parent has flat hexagonal layers. That phase is assumed, and needn't be the stable one, nor switch in practice", "condition": "on its own relaxed lattice", "wall": "180° wall on (21-30), an IDB* with a kink every 2½ cells, whose step moves those kinks", "defect": "Ti in place of Ga, with a charge of +1", "site": "at (0.333, 0.667, 0) of the non-polar parent's cell", "method": "Plane-wave PAW DFT at 0 K, with no applied field and no zero-point energy, in our DFT code, whose builds are named with the runs below. The main method is r²SCAN+rVV10, on whose forces the structures were relaxed. The periodic cell has 216 sites and two walls, and is 28 Å long. Its vectors are held at the clean cell's, midway through a step. The defect repeats every 8.4 Å along the wall, one to 87 Å², and every energy is for that area. A uniform background balances its charge, with no correction. Its images make a charged sheet, whose field can attract a wall that is more polarisable than a domain. One wall was put at 8 places, 1.0 Å apart. At each, the defect began on its own site, wherever the switching had carried that, and its diffusion wasn't searched. Deep in a domain the defect lies 8.7 Å or more from either wall. Each time DFT relaxed it, the learned potential PET-MAD then relaxed 11 shaken copies, and DFT tried the lowest other forms that it found, and those from the wall's other places, if any. A wall's stated distance leaves out any slide or lean of under a fifth of a step. At its lowest place, the host's moves and any empty site count from a clean cell whose wall lies only about there, which can shift them by 0.1 Å or more. A climbing elastic band joins each place to the next. It began on the clean wall's path, and on another too where PET-MAD found a lower one from other orders of the moving rows. The values in r²SCAN, PBEsol, LDA and HSE06 are single points on the main method's structures, stretched to each one's own lattice, which tend to agree better than separate relaxations would. Our DFT code's energies are on a shifted 2×2×1 k-mesh, at a cutoff of 540 eV (510 in HSE06). Its search for lower electronic states was on for each of those points, which were closed shells, without spin.", "numerical_checks": "For 55 cases in AlN, GaN and ZnO, a cell of 1.5 or 2 times the area, with longer columns, changed 54 bindings by 0.012 eV on average (7% of their mean size, and 0.15 eV at most, though some under 0.04 eV rose by half or more), and one by 0.22 eV, or 46% (GaN's N vacancy with a charge of +3, which took another form in the wider cell). But the barrier through the defect, less the clean wall's, fell in 46 of the 47 that have one, on average by about 100% of its mean size, and in nine enough to change its sign. For three defects in PbTiO₃, at 2.25 times the area, those two changes were 27% and 87%. For six at HfO₂'s Pbca wall, at twice the area, they were 7% and 104%, and for a charged vacancy the second changed sign. At another of HfO₂'s (010) walls three bindings fell by 8 to 38%, most for a charged vacancy that had held the wall partway through a step. So barriers, and such bindings, hold only for the cell that is named. Other walls of fluorites, and the niobates, hadn't been compared so. In 16 cases VASP's bindings on the same structures differed by 4% on average. Three times as many shaken copies changed none of 15 defects in AlN, HfO₂ and PbTiO₃ by over 1 meV, but shakes can miss a lower form altogether. Only fluorites can have had such starts, and the method says if they did. ", "series": ["The 180° wall on (21-30), an IDB* with a kink every 2½ cells, whose step moves those kinks, in GaN, on its own relaxed lattice, with a defect at (0.333, 0.667, 0) of the non-polar parent's cell, in a supercell of 216 sites, changing the defect"], "lab_check": "No measured barrier or binding energy was found, nor any directly measured wall energy, so those are unchecked. The main method met five of six marks on walls' structure and gap, which were set beforehand. At GaN's (10-10) wall one domain's Ga layers lie 7.5 pm along c from the other's N layers, against a measured 8 ± 1 (7% less), and the wall expands by 4.7 pm, against 0 ± 4, which is the miss (1.7% of the planes' spacing; Labat et al., doi:10.1021/acsnano.5b03857). That plane is lower than (11-20), as is seen. The gap there is unchanged within 0.4%, where luminescence suggests a fall of 0.55% (arXiv:1607.04036). That met its mark only barely, so small changes of a gap shouldn't be trusted. In GaN with 31% Sc, the steps between facing columns are 2% larger for the metals, and 15% smaller for N, than those imaged in a film that its authors modelled at that share (arXiv:2312.08645).", "frame": "The wall lies in the xy plane, with the domain A above it and B below, and a step moves it upwards, so that B grows. From the non-polar parent, A's cations are shifted against its anions towards +x, and B's towards −x, and at a 90° wall both towards +z as well. A row is a line of atoms along x.", "meanings": "The binding energy is how far the lowest of the wall's places lies below the defect deep in the domain that it prefers. It's about zero or negative for a defect that repels the wall. The highest climb is the largest rise from any place to a later one as the wall passes, where steps beyond those calculated are taken to have the clean barrier.", "binding_energy_eV": {"r²SCAN+rVV10": 0.187, "r²SCAN": 0.181, "PBEsol": 0.192, "LDA": 0.209, "HSE06": 0.181}, "energy_deep_in_B_less_that_deep_in_A_eV": {"r²SCAN+rVV10": 0.0, "r²SCAN": 0.0, "PBEsol": 0.0, "LDA": 0.0, "HSE06": -0.001}, "clean_wall's_barrier_eV": {"r²SCAN+rVV10": 1.138, "r²SCAN": 1.135, "PBEsol": 1.095, "LDA": 1.146, "HSE06": 1.137}, "barrier_of_the_step_through_the_defect_upwards_and_downwards_eV": {"r²SCAN+rVV10": [0.882, 0.884], "r²SCAN": [0.88, 0.882], "PBEsol": [0.848, 0.851], "LDA": [0.875, 0.878], "HSE06": [0.888, 0.889]}, "highest_climb_to_pass_the_defect_upwards_and_downwards_eV": {"r²SCAN+rVV10": [1.325, 1.325], "r²SCAN": [1.316, 1.316], "PBEsol": [1.287, 1.287], "LDA": [1.355, 1.355], "HSE06": [1.317, 1.318]}, "agreement": "The methods agree on the sign of the defect's binding energy to the wall, and span 13% of the largest value. The methods agree on the sign of the barrier of the step through the defect, as the mean of its two directions, less the clean wall's, and span 9% of the largest value. The methods agree on the sign of the highest climb to pass the defect, in the harder direction, less the clean wall's barrier, and span 13% of the largest value.", "as_the_wall_passes": {"states": ["defect deep in A", "wall 3.5 Å below the defect", "top of band 1", "wall 2.4 Å below the defect", "top of band 2", "wall 1.4 Å below the defect", "top of band 3", "wall 0.3 Å below the defect", "top of band 4", "wall 0.7 Å above the defect", "top of band 5", "wall 1.7 Å above the defect", "top of band 6", "wall 2.8 Å above the defect", "top of band 7", "wall 3.8 Å above the defect", "defect deep in B"], "energies_eV": {"r²SCAN+rVV10": [0.0, 0.01, 1.12, -0.054, 0.986, -0.108, 0.993, -0.185, 0.697, -0.187, 0.935, -0.136, 1.038, -0.066, 1.101, -0.001, 0.0], "r²SCAN": [0.0, 0.011, 1.117, -0.053, 0.988, -0.104, 0.995, -0.179, 0.701, -0.182, 0.936, -0.134, 1.036, -0.065, 1.099, -0.001, 0.0], "PBEsol": [0.0, 0.009, 1.072, -0.056, 0.929, -0.114, 0.941, -0.19, 0.658, -0.192, 0.887, -0.138, 0.991, -0.067, 1.056, -0.002, 0.0], "LDA": [0.0, 0.008, 1.122, -0.057, 0.965, -0.129, 0.975, -0.206, 0.669, -0.209, 0.935, -0.139, 1.041, -0.067, 1.106, -0.002, 0.0], "HSE06": [0.0, 0.014, 1.123, -0.052, 0.992, -0.103, 1.0, -0.18, 0.708, -0.181, 0.937, -0.137, 1.037, -0.066, 1.102, 0.0, -0.001]}}, "in_r²SCAN+rVV10": {"clean_wall_energy_mJ_per_m2": 390, "single_domain": {"lattice_Å": {"a": 3.177, "c": 5.174}, "change_of_polarisation_as_the_wall_passes_by_Berry_phases_µC_per_cm2": 268.4}, "deep_in_A": {"Ti in place of Ga": {"distances_to_the_nearest_counter_ions_Å": [1.92, 1.92, 1.93, 1.93, 3.19], "Bader_charge": 2.05}, "furthest_move_of_a_host_atom": "Ga, by 0.04 Å"}, "deep_in_B": {"Ti in place of Ga": {"distances_to_the_nearest_counter_ions_Å": [1.92, 1.92, 1.93, 1.93, 3.2], "Bader_charge": 2.05}, "furthest_move_of_a_host_atom": "Ga, by 0.04 Å"}, "at_the_lowest_of_the_wall's_places": {"Ti in place of Ga": {"distances_to_the_nearest_counter_ions_Å": [1.9, 1.92, 1.93, 1.94, 3.17], "Bader_charge": 2.05}, "furthest_move_of_a_host_atom": "Ga, by 0.05 Å"}}, "from_the_last_filled_level_to_the_first_empty_one_on_the_k-mesh_deep_in_A_deep_in_B_and_at_the_lowest_place_eV": {"about": "The charged sheet bends the bands across this cell, which can narrow these by 1 eV or more, and in a squat cell its images can widen them. So they're neither the crystal's gap nor a lone defect's level.", "r²SCAN+rVV10": [2.7, 2.7, 2.69], "HSE06": [3.7, 3.7, 3.68], "with_the_walls_and_no_defect": {"r²SCAN+rVV10": 3.39, "HSE06": 4.23}}, "structure_in_r²SCAN+rVV10": {"about": "The atoms within 3.9 Å of the defect at the lowest of the wall's places, in Å from it.", "atoms": ["Ti 0.000 0.000 0.000", "N 0.580 1.777 0.345", "N 0.104 -1.230 1.469", "N 0.601 -0.624 -1.723", "N -1.940 0.010 -0.037", "Ga -1.916 -1.257 1.479", "N 3.167 -0.012 -0.010", "Ga 2.576 -0.626 -1.738", "Ga 2.609 1.775 0.337", "Ga -2.597 1.796 0.322", "Ga -0.033 3.005 -1.048", "Ga -0.035 0.596 -3.150", "Ga -0.033 -2.445 -2.093", "Ga -2.624 -0.627 -1.765", "Ga 0.691 -3.037 1.130", "Ga 0.691 2.407 2.215", "Ga 0.717 -0.611 3.223", "N 0.612 2.380 -2.765", "N 0.056 1.176 3.533", "N -1.966 2.985 -1.046", "N -1.977 0.582 -3.123", "N 0.606 -3.628 -0.716", "N -1.970 -2.414 -2.088", "Ga 3.268 -1.262 1.484"]}, "run_times": ["r²SCAN+rVV10 relaxation of the unit cell in our DFT code, with starts or steps proposed by the learned potential PET-MAD, and its Berry phases (4 atoms): 25 s on 8 vCPUs (AMD EPYC).", "r²SCAN+rVV10 relaxations and elastic bands of a clean wall in our DFT code, with starts or steps proposed by the learned potential PET-MAD (108 atoms): 1,706 s on 8 vCPUs (AMD EPYC).", "r²SCAN+rVV10 single points in our DFT code, with a search for lower electronic states (108 atoms): 219 s on 8 vCPUs (AMD EPYC).", "r²SCAN+rVV10 relaxations and elastic bands of the clean wall in the defect's cell, in our DFT code, with starts or steps proposed by the learned potential PET-MAD (216 atoms): 3,558 s on 32 vCPUs (AMD EPYC).", "r²SCAN+rVV10 relaxations of the defect with the wall at one place, in our DFT code, with starts or steps proposed by the learned potential PET-MAD, 10 runs (216 atoms): 159 to 442 s each on 16 vCPUs (AMD EPYC, Intel Xeon).", "r²SCAN+rVV10 relaxations in our DFT code, where the defect's forms at the wall's places differed, from each other's: 7 s on 16 vCPUs (Intel Xeon).", "r²SCAN+rVV10 elastic bands of one step of the wall, in our DFT code, with starts or steps proposed by the learned potential PET-MAD, 7 runs (216 atoms): 1,095 to 4,585 s each on 16 vCPUs (AMD EPYC, Intel Xeon).", "r²SCAN+rVV10 single points in our DFT code, with a search for lower electronic states, 2 runs (216 atoms): 608 to 3,015 s each on 16 vCPUs (AMD EPYC).", "r²SCAN relaxation of the unit cell in our DFT code, with starts or steps proposed by the learned potential PET-MAD, and its Berry phases (4 atoms): 25 s on 8 vCPUs (AMD EPYC).", "r²SCAN single points in our DFT code, with a search for lower electronic states, 2 runs (216 atoms): 405 to 2,409 s each on 16 vCPUs (AMD EPYC).", "PBEsol relaxation of the unit cell in our DFT code, with starts or steps proposed by the learned potential PET-MAD, and its Berry phases (4 atoms): 22 s on 8 vCPUs (AMD EPYC).", "PBEsol single points in our DFT code, with a search for lower electronic states, 2 runs (216 atoms): 394 to 2,163 s each on 16 vCPUs (AMD EPYC, Intel Xeon).", "LDA relaxation of the unit cell in our DFT code, with starts or steps proposed by the learned potential PET-MAD, and its Berry phases (4 atoms): 28 s on 8 vCPUs (AMD EPYC).", "LDA single points in our DFT code, with a search for lower electronic states, 2 runs (216 atoms): 319 to 1,207 s each on 16 vCPUs (AMD EPYC, Intel Xeon).", "HSE06 relaxation of the unit cell in our DFT code, with starts or steps proposed by the learned potential PET-MAD (4 atoms): 28 s on 8 vCPUs (AMD EPYC).", "HSE06 single points in our DFT code, with a search for lower electronic states (216 atoms): 190 s on one H200.", "HSE06 single points in our DFT code, with a search for lower electronic states (216 atoms): 398 s on one H100."]}